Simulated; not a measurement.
{"material": "amorphous SiO₂/largely crystalline HfO₂ with an oxide layer of 50% Sn and 50% Te", "family": "dipole layers between amorphous silica and largely crystalline hafnia", "design": {"dopant": "Sn", "codopant": "Te", "share": 50}, "added_cations_1e14_per_cm2": {"Sn": 3.63, "Te": 3.63}, "method": "Learned potentials made this structure. NEP89 quenched the two films, and PET-MAD relaxed them, and then, with every mass set to 25 u, melted the middle of the stack at 5000 K, held it at 3200 K for 4.5 ps, cooled it to 1400 K in 9 ps and then to 100 K, and relaxed it. r²SCAN at 500 eV (PAW, Γ point, dipole correction) then relaxed it for up to 12 steps, towards 0.12 eV/Å. Atoms tagged 0 stayed where the potentials put them, and those tagged 2 moved as one body. The undoped stacks' and crystalline oxides' values were calculated beforehand in the DFT code, with the same PAW files. A threshold shift is the vacuum step of a blank, which is the same stack with a layer of HfO₂, less this stack's.", "check_against_measurements": "This method missed its check: for six elements, differences between mean shifts were 0.32 V off, where 0.25 was allowed and predicting no change gives 0.44. That supports a large change's direction, and not its size. The other quantities are unchecked. No measured shift was compared for Sn. No measured shift was compared for Te.", "limits": "There is no silicon channel, gate metal or fixed charge, and the layer was put at the interface by hand. The potentials have no explicit long-range electrostatics. PET-MAD's energies favour large dipoles more than r²SCAN's do, so it probably exaggerates differences between layers. The slab's free faces can set its gap. The melt's height is fixed by an assumed volume for each oxide, which the added thickness mostly repeats.", "note": "This is one small glass. Its step scatters from glass to glass by 0.6 to 1.2 V, depending on the layer, so only the mean of many is a prediction. A state's shares are as the DFT code divides it among the atoms, and another division would give other shares.", "zero_of_the_shifts": "The blank only adds HfO₂ to HfO₂, which should shift nothing, yet its vacuum step lies 0.26 ± 0.05 V from that of the stack with no layer, for an unknown cause. So the zero of these shifts is unsure by about that much, and those from the blank were mostly more negative than the measured ones.", "threshold_shift_of_all_cells_V": {"mean": -0.39, "standard_error": 0.078, "cells": 126, "mean_from_the_stack_with_no_layer": -0.134}, "r2SCAN": {"vacuum_step_hafnia_less_silica_eV": -1.496, "slab_gap_eV": 3.379, "highest_filled_state_shares": {"O": 0.92, "Si": 0.01, "Hf": 0.0, "Sn": 0.01, "Te": 0.05}, "lowest_empty_state_shares": {"O": 0.55, "Si": 0.01, "Hf": 0.06, "Sn": 0.33, "Te": 0.06}, "threshold_shift_V": -0.431, "largest_force_left_eV_per_angstrom": 0.077, "dopants": {"Sn": {"effective_coordination_number": 4.9, "oxygen_bond_angstrom": 2.03, "share_of_its_oxygens_on_Si": 0.29, "share_of_its_oxygens_on_Hf": 0.47}, "Te": {"effective_coordination_number": 3.63, "oxygen_bond_angstrom": 1.962, "share_of_its_oxygens_on_Si": 0.31, "share_of_its_oxygens_on_Hf": 0.62}}, "Si_O_Si_bridges": 43, "oxygens_on_one_Si": 10, "O_O_bonds": 0}, "structure_from_the_learned_potentials": {"cell_angstrom": [10.5, 10.5, 30.0], "elements": "O O O O Si O O Si Si Si O O Si O O O O Si Si O O O O O Si Si O Si O O O O O Si Si Si O Si Si Si Si O O O O O O Si O O O O O O O O O O Si Si Si O O Si O O Si O O O Si O O O O O Hf O O Hf O O O O Hf O O O O O O O Hf O Hf O Hf O O Hf O O Hf Hf Hf Hf O Hf Hf O O Hf O O Hf O O O O O O Hf Hf O Hf O O O O O Hf Hf Hf O O Hf O Hf O O Hf O O O O O O Sn Sn Sn Te O Te O O O Te Te O Sn O O O O O O O O", "tags": "101101000001100010010001011001010111111110001101100101011110111010010001211112222122122111112211122211121112211212122121211121121212222212211222111111111111111111111111", "positions_angstrom": [[10.046, 4.788, 10.075], [8.428, 9.501, 7.594], [1.356, 2.539, 9.69], [3.336, 5.073, 12.952], [6.46, 1.243, 6.117], [7.024, 0.92, 11.172], [7.334, 5.438, 5.834], [0.918, 10.482, 6.631], [5.293, 10.36, 8.362], [8.407, 6.592, 6.293], [3.147, 2.494, 6.2], [1.955, 5.946, 10.813], [6.472, 9.897, 10.827], [2.041, 4.934, 6.17], [6.105, 4.55, 8.084], [6.341, 0.931, 7.71], [5.159, 10.288, 9.951], [0.314, 2.493, 8.444], [7.405, 8.448, 8.289], [1.087, 8.927, 12.491], [0.814, 1.424, 7.354], [8.409, 8.034, 5.462], [5.873, 8.886, 7.901], [4.461, 5.15, 10.342], [0.693, 5.272, 7.038], [5.323, 7.839, 12.895], [6.264, 2.958, 12.667], [3.574, 0.929, 6.246], [9.287, 2.164, 8.837], [5.342, 2.801, 10.021], [3.861, 0.274, 7.721], [8.122, 8.54, 14.689], [2.281, 0.068, 5.733], [0.699, 8.924, 9.346], [2.262, 3.989, 13.613], [3.469, 5.808, 11.467], [6.607, 1.788, 15.032], [0.647, 6.035, 9.825], [9.23, 3.293, 10.201], [6.885, 3.153, 14.177], [1.31, 9.936, 11.287], [7.872, 6.982, 7.785], [10.147, 10.115, 5.683], [5.003, 0.852, 5.447], [6.007, 9.184, 12.21], [10.476, 7.533, 9.859], [0.218, 3.897, 7.703], [6.534, 2.499, 11.118], [2.872, 2.864, 14.597], [9.927, 5.966, 6.267], [1.153, 6.205, 8.266], [6.612, 6.843, 13.169], [7.592, 0.254, 5.457], [1.733, 0.903, 11.759], [3.555, 4.084, 8.211], [7.705, 3.499, 10.583], [4.091, 0.738, 16.957], [7.009, 6.705, 15.877], [1.075, 2.293, 11.283], [6.264, 4.364, 6.452], [7.69, 7.008, 14.37], [2.153, 9.108, 10.134], [4.233, 7.204, 11.862], [4.898, 4.13, 9.125], [9.96, 2.471, 11.405], [6.743, 2.852, 6.003], [3.355, 4.049, 6.585], [1.734, 3.379, 12.218], [0.94, 9.397, 7.835], [4.732, 4.597, 5.897], [8.635, 9.6, 5.984], [7.403, 8.875, 9.914], [4.534, 9.616, 22.737], [3.863, 4.004, 16.887], [8.388, 7.88, 20.924], [9.589, 8.095, 17.076], [9.676, 4.52, 18.989], [7.303, 0.87, 24.497], [2.005, 9.614, 22.531], [0.763, 2.616, 24.119], [7.302, 7.872, 24.509], [6.183, 4.344, 15.022], [7.302, 4.365, 24.503], [4.859, 4.37, 24.546], [4.383, 0.846, 19.195], [4.859, 7.864, 24.548], [4.538, 2.618, 22.732], [5.551, 9.737, 18.915], [8.399, 0.797, 20.765], [8.398, 4.399, 20.871], [4.97, 7.988, 17.104], [0.246, 9.458, 14.827], [6.008, 2.617, 24.126], [9.781, 9.616, 22.74], [4.304, 4.252, 18.958], [0.622, 7.879, 20.691], [6.867, 2.688, 20.421], [4.861, 0.869, 24.548], [7.254, 6.125, 22.548], [6.006, 9.616, 24.129], [1.128, 1.184, 16.739], [3.135, 7.912, 20.886], [9.692, 7.797, 19.191], [0.757, 6.117, 24.122], [1.725, 2.684, 20.428], [1.719, 9.602, 20.441], [0.541, 0.882, 20.561], [3.42, 7.866, 23.017], [6.002, 6.117, 24.129], [3.162, 4.27, 20.793], [2.917, 2.55, 18.737], [8.667, 7.868, 23.03], [0.426, 6.172, 18.849], [7.252, 9.618, 22.544], [7.125, 6.085, 20.48], [4.536, 6.118, 22.729], [10.115, 4.37, 24.55], [8.279, 2.683, 18.977], [2.056, 7.87, 24.495], [3.105, 0.915, 20.856], [9.783, 6.12, 22.736], [1.81, 6.142, 20.396], [6.923, 9.563, 20.412], [8.634, 10.496, 16.368], [3.422, 4.368, 23.014], [2.287, 8.685, 16.402], [5.476, 2.549, 18.904], [2.009, 2.619, 22.531], [5.851, 7.679, 20.312], [2.056, 4.364, 24.488], [4.29, 8.006, 19.038], [3.424, 0.867, 23.014], [8.67, 4.369, 23.029], [10.116, 0.868, 24.548], [9.785, 2.62, 22.736], [0.761, 9.614, 24.121], [0.406, 9.493, 18.767], [8.673, 0.868, 23.026], [2.056, 0.864, 24.485], [8.34, 6.178, 18.902], [7.645, 8.561, 16.841], [2.006, 6.123, 22.535], [10.114, 7.865, 24.553], [7.258, 2.622, 22.542], [0.249, 2.698, 18.941], [4.668, 8.086, 14.336], [8.506, 3.317, 14.146], [9.716, 4.58, 15.076], [4.214, 9.456, 15.871], [0.547, 9.742, 16.763], [5.165, 5.599, 16.106], [1.047, 4.738, 14.398], [1.803, 8.545, 14.238], [0.643, 4.429, 20.588], [8.035, 9.151, 18.77], [5.838, 4.525, 20.403], [9.579, 1.167, 19.169], [7.683, 0.188, 14.721], [5.877, 0.879, 20.726], [2.816, 2.237, 16.506], [3.319, 6.156, 18.966], [5.749, 5.39, 17.877], [9.002, 6.137, 14.146], [9.687, 4.385, 16.979], [10.476, 10.07, 10.299], [2.972, 10.072, 14.328], [3.056, 9.625, 18.958], [6.284, 9.867, 15.775]]}, "structure_after_r2SCAN": {"cell_angstrom": [10.5, 10.5, 30.0], "elements": "O O O O Si O O Si Si Si O O Si O O O O Si Si O O O O O Si Si O Si O O O O O Si Si Si O Si Si Si Si O O O O O O Si O O O O O O O O O O Si Si Si O O Si O O Si O O O Si O O O O O Hf O O Hf O O O O Hf O O O O O O O Hf O Hf O Hf O O Hf O O Hf Hf Hf Hf O Hf Hf O O Hf O O Hf O O O O O O Hf Hf O Hf O O O O O Hf Hf Hf O O Hf O Hf O O Hf O O O O O O Sn Sn Sn Te O Te O O O Te Te O Sn O O O O O O O O", "tags": "101101000001100010010001011001010111111110001101100101011110111010010001211112222122122111112211122211121112211212122121211121121212222212211222111111111111111111111111", "positions_angstrom": [[10.056, 4.804, 10.075], [8.428, 9.501, 7.594], [1.373, 2.514, 9.667], [3.376, 5.161, 12.885], [6.46, 1.243, 6.117], [7.052, 0.962, 11.131], [7.334, 5.438, 5.834], [0.918, 10.482, 6.631], [5.293, 10.36, 8.362], [8.407, 6.592, 6.293], [3.147, 2.494, 6.2], [1.97, 5.993, 10.777], [6.493, 9.943, 10.802], [2.041, 4.934, 6.17], [6.105, 4.55, 8.084], [6.341, 0.931, 7.71], [5.164, 10.31, 9.948], [0.314, 2.493, 8.444], [7.405, 8.448, 8.289], [1.171, 8.862, 12.397], [0.814, 1.424, 7.354], [8.409, 8.034, 5.462], [5.873, 8.886, 7.901], [4.49, 5.178, 10.315], [0.693, 5.272, 7.038], [5.344, 7.881, 12.794], [6.237, 3.024, 12.591], [3.574, 0.929, 6.246], [9.287, 2.164, 8.837], [5.338, 2.796, 9.989], [3.861, 0.274, 7.721], [8.179, 8.625, 14.444], [2.281, 0.068, 5.733], [0.705, 8.937, 9.343], [2.325, 4.043, 13.493], [3.491, 5.878, 11.398], [6.686, 1.852, 14.914], [0.646, 6.054, 9.817], [9.242, 3.309, 10.193], [6.916, 3.221, 14.066], [1.344, 9.953, 11.258], [7.872, 6.982, 7.785], [10.147, 10.115, 5.683], [5.003, 0.852, 5.447], [6.026, 9.259, 12.194], [10.474, 7.55, 9.842], [0.218, 3.897, 7.703], [6.541, 2.53, 11.068], [2.982, 2.907, 14.429], [9.927, 5.966, 6.267], [1.153, 6.205, 8.266], [6.636, 6.874, 13.0], [7.592, 0.254, 5.457], [1.725, 0.916, 11.776], [3.555, 4.084, 8.211], [7.715, 3.531, 10.552], [4.153, 0.862, 16.756], [7.089, 6.793, 15.675], [1.1, 2.306, 11.258], [6.264, 4.364, 6.452], [7.752, 7.091, 14.156], [2.177, 9.151, 10.083], [4.246, 7.288, 11.748], [4.898, 4.13, 9.125], [9.988, 2.497, 11.399], [6.743, 2.852, 6.003], [3.355, 4.049, 6.585], [1.811, 3.432, 12.099], [0.94, 9.397, 7.835], [4.732, 4.597, 5.897], [8.635, 9.6, 5.984], [7.412, 8.899, 9.908], [4.556, 9.783, 22.516], [3.895, 4.156, 16.688], [8.415, 8.042, 20.705], [9.638, 8.23, 16.868], [9.703, 4.694, 18.782], [7.325, 1.036, 24.276], [2.027, 9.781, 22.31], [0.785, 2.783, 23.898], [7.325, 8.039, 24.287], [6.248, 4.41, 14.932], [7.325, 4.532, 24.282], [4.882, 4.537, 24.324], [4.421, 1.003, 19.003], [4.882, 8.031, 24.327], [4.561, 2.785, 22.511], [5.567, 9.892, 18.738], [8.433, 0.96, 20.522], [8.426, 4.567, 20.648], [5.077, 8.121, 16.943], [0.342, 9.54, 14.645], [6.03, 2.784, 23.904], [9.804, 9.782, 22.519], [4.336, 4.409, 18.752], [0.647, 8.04, 20.488], [6.895, 2.847, 20.204], [4.883, 1.035, 24.327], [7.276, 6.292, 22.327], [6.029, 9.783, 23.908], [1.179, 1.312, 16.524], [3.158, 8.077, 20.669], [9.724, 7.95, 18.981], [0.78, 6.284, 23.9], [1.742, 2.847, 20.211], [1.739, 9.768, 20.225], [0.549, 1.052, 20.324], [3.442, 8.033, 22.796], [6.025, 6.284, 23.908], [3.185, 4.424, 20.572], [2.942, 2.694, 18.517], [8.689, 8.035, 22.809], [0.458, 6.336, 18.632], [7.275, 9.785, 22.323], [7.144, 6.24, 20.262], [4.559, 6.285, 22.508], [10.138, 4.537, 24.329], [8.306, 2.846, 18.759], [2.078, 8.036, 24.274], [3.122, 1.087, 20.644], [9.805, 6.287, 22.515], [1.838, 6.308, 20.174], [6.957, 9.714, 20.193], [8.693, 10.591, 16.112], [3.445, 4.534, 22.792], [2.348, 8.825, 16.273], [5.504, 2.708, 18.707], [2.032, 2.786, 22.31], [5.877, 7.829, 20.104], [2.079, 4.53, 24.267], [4.316, 8.168, 18.842], [3.447, 1.034, 22.793], [8.693, 4.535, 22.807], [10.138, 1.035, 24.327], [9.808, 2.787, 22.515], [0.784, 9.781, 23.9], [0.43, 9.643, 18.563], [8.696, 1.034, 22.804], [2.078, 1.031, 24.264], [8.36, 6.344, 18.679], [7.691, 8.662, 16.622], [2.029, 6.29, 22.314], [10.136, 8.031, 24.331], [7.281, 2.789, 22.321], [0.272, 2.872, 18.72], [4.703, 8.074, 14.247], [8.536, 3.391, 13.972], [9.743, 4.656, 14.878], [4.28, 9.556, 15.695], [0.577, 9.885, 16.564], [5.233, 5.715, 15.92], [1.1, 4.744, 14.299], [1.875, 8.553, 14.145], [0.668, 4.6, 20.382], [8.045, 9.285, 18.54], [5.862, 4.68, 20.207], [9.604, 1.346, 18.925], [7.732, 0.269, 14.487], [5.91, 1.043, 20.524], [2.873, 2.357, 16.334], [3.354, 6.316, 18.756], [5.806, 5.504, 17.688], [9.062, 6.208, 13.924], [9.684, 4.546, 16.78], [10.489, 10.077, 10.303], [3.061, 10.066, 14.119], [3.083, 9.789, 18.757], [6.339, 9.935, 15.528]]}, "run_times": ["melt and quench of 2 cells with the learned potential PET-MAD, 64 runs (168 atoms): 2,907 to 5,144 s each on 4 vCPUs (AMD EPYC).", "r²SCAN relaxation, 128 runs (168 atoms): 144 to 926 s each on 16 vCPUs (AMD EPYC, Intel Xeon).", "HSE06 single point, 4 runs (168 atoms): 432 to 620 s each on 16 vCPUs (AMD EPYC)."]}